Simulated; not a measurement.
{"formula": "CaAl4Si2O10(OH)2", "space_group": "Cc", "property": "band gap", "method": {"name": "HSE06, without phonons or spin–orbit coupling, but for the values that name the coupling", "program": "dft"}, "notes": ["Coordinates of k are in the reciprocal axes of the conventional cell."], "values": {"band_gap_eV": 6.6, "gap_type": "indirect", "valence_top_at": "zone-boundary point k = (0.5, 0.5, 0)", "conduction_bottom_at": "Γ", "least_direct_gap_eV": 6.73, "least_direct_gap_at": "Γ", "band_gap_with_spin_orbit_eV": 6.6}, "structure": {"cell": {"a": 5.101, "b": 8.834, "c": 19.166, "beta": 95.6}, "sites": [["Ca", "4a", -0.0005, 0.0948, 0.0001], ["Al", "4a", 0.0359, 0.429, 0.1081], ["Al", "4a", 0.2504, 0.0828, 0.7502], ["Al", "4a", 0.2488, 0.4157, 0.75], ["Al", "4a", 0.4519, 0.2579, 0.8921], ["H", "4a", 0.1362, 0.1602, 0.1913], ["H", "4a", 0.3612, 0.3422, 0.3091], ["Si", "4a", 0.0452, 0.2415, 0.6049], ["Si", "4a", 0.4641, 0.0725, 0.3953], ["O", "4a", 0.038, 0.4463, 0.1976], ["O", "4a", 0.0453, 0.0668, 0.1982], ["O", "4a", 0.105, 0.245, 0.6897], ["O", "4a", 0.1371, 0.4008, 0.5714], ["O", "4a", 0.2106, 0.107, 0.5704], ["O", "4a", 0.2311, 0.2797, 0.0807], ["O", "4a", 0.2662, 0.3988, 0.9301], ["O", "4a", 0.2883, 0.2144, 0.4195], ["O", "4a", 0.3608, 0.0839, 0.9285], ["O", "4a", 0.3792, 0.2512, 0.8026], ["O", "4a", 0.4518, 0.4356, 0.3021], ["O", "4a", 0.4551, 0.0602, 0.3106]], "relaxed_in": "r²SCAN", "starting_structure": "a calculated one from the Materials Project"}, "ground_state": {"method": "r²SCAN", "program": "dft", "energy_above_hull_meV_per_atom": 0, "band_gap_eV": 5.5, "magnetic_order": "none"}, "notes_on_the_results": {"notes": ["Spin–orbit coupling doesn't change the gap in r²SCAN on this structure, and so is taken not to change HSE06's."], "on_the_method": {"known_error": "In our tests on 19 crystals other than halides to which it gave over 6 eV, HSE06 missed the measured gap, mostly an edge of absorption, by 0.65 eV on average, and was usually too narrow."}}, "run_times": {"this_property": ["HSE06 single point with band energies (42 atoms, 15 k-points, bands at 5 k-points): 57 s on 16 vCPUs (AMD EPYC).", "r²SCAN+SOC single point with band energies (42 atoms, 24 k-points, with a search for the band edges over many further k-points): 2.4 min on 16 vCPUs (AMD EPYC).", "Together these used 54 vCPU-minutes.", "Of these, the runs added for a study of the band edges with spin–orbit coupling (methods run: r²SCAN+SOC) used 38 vCPU-minutes.", "A calculation may also rest on runs that weren't added for it."]}}